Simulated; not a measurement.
{"formula": "Fe3Ge2O8", "space_group": "P2_1/c", "property": "phonon spectrum", "method": {"name": "harmonic phonons by finite displacements in r²SCAN+U", "program": "The DFT code for the forces and phonopy 4.13 for the interpolation, with our own scripts for the force constants and sums", "known_error": "In our tests of r²SCAN on magnetic insulators, mostly with a U, the highest optical frequency at Γ, without any longitudinal shift, was typically 1% from the measured one and at worst 35% (17 crystals), and the entropy, which lacks the spins' part, up to 22% too low (4)."}, "notes": ["The force constants are from frozen waves at 8 distinct wavevectors, on a superlattice that is at least 16 Å across.", "The LO–TO splitting is from Born charges and ε∞ found by perturbation theory with PBEsol+U, on the crystal as relaxed in PBEsol+U, with a U of 3.5 eV on Fe, so the longitudinal modes and the highest frequency are less sure than the rest.", "The optical frequencies at Γ are without the shift of the longitudinal modes.", "The sums over the modes are given whether or not the crystal survives to each temperature, and leave out anharmonicity, thermal expansion and the spins' part.", "The forces are those of its calculated ferrimagnetic order at 0 K.", "An instability between the calculated wavevectors could be missed, as could a weak one to a uniform strain.", "The Debye temperature is that of a Debye spectrum with the same mean frequency, and can lie far from the usual one, which rests on the sound waves.", "The dispersion's lines are in the reciprocal axes of the conventional cell, and run from Γ up to the wave that doubles the primitive cell. A point with * is interpolated, which is least sure for the lowest branches, and can make a real mode imaginary. At ζ = 0 the longitudinal modes have their shift for that direction. Only the lowest and the highest modes are listed, and … stands for the rest.", "Wavevectors q are in the reciprocal axes of the conventional cell.", "The remaining notes are on the crystal's structure and ground state.", "In our tests on oxides, the gap in r²SCAN with a U missed measured ones by 0.5 eV on average, and was about as often too wide as too narrow.", "r²SCAN+U can choose the wrong magnetic order, or give one to a crystal that really has none."], "structure": {"cell": {"a": 8.548, "b": 8.336, "c": 9.215, "beta": 117.65}, "sites": [["Fe", "4e", 0.07, 0.143, 0.1052], ["Fe", "4e", 0.1959, 0.6161, 0.8721], ["Fe", "4e", 0.3447, 0.6151, 0.6405], ["Ge", "4e", 0.2176, 0.5204, 0.2323], ["Ge", "4e", 0.3698, 0.2496, 0.4865], ["O", "4e", 0.0492, 0.1214, 0.6331], ["O", "4e", 0.0871, 0.5985, 0.6275], ["O", "4e", 0.1701, 0.6385, 0.3671], ["O", "4e", 0.2027, 0.1195, 0.3589], ["O", "4e", 0.2915, 0.6291, 0.1153], ["O", "4e", 0.297, 0.1315, 0.0993], ["O", "4e", 0.405, 0.1066, 0.8585], ["O", "4e", 0.4345, 0.6532, 0.8869]], "relaxed_in": "r²SCAN+U (U = 2.5 eV on Fe)", "starting_structure": "a measured one from the Crystallography Open Database"}, "values": {"has_imaginary_modes": false, "highest_frequency_cm-1": 856, "optical_frequencies_at_gamma_cm-1": [104, 111, 115, 118, 120, 122, 123, 124, 131, 133, 137, 139, 143, 144, 148, 148, 154, 159, 159, 160, 171, 172, 173, 176, 178, 182, 185, 190, 191, 191, 198, 198, 202, 205, 205, 206, 209, 215, 218, 218, 219, 224, 233, 233, 235, 236, 240, 247, 247, 255, 256, 261, 262, 265, 266, 271, 272, 276, 280, 284, 287, 296, 301, 302, 304, 309, 310, 311, 313, 316, 322, 323, 323, 324, 330, 335, 337, 341, 342, 343, 352, 353, 357, 362, 368, 369, 370, 378, 382, 390, 402, 406, 409, 414, 415, 415, 422, 422, 426, 435, 436, 437, 440, 444, 448, 451, 462, 462, 467, 478, 486, 490, 496, 504, 506, 516, 519, 530, 555, 577, 587, 588, 597, 602, 610, 666, 668, 671, 683, 684, 693, 694, 734, 738, 744, 751, 757, 759, 765, 765, 769, 773, 776, 776, 784, 785, 800, 803, 812, 818, 821, 824, 825], "highest_longitudinal_frequency_at_gamma_cm-1": 853, "frequencies_at_zone_boundary_cm-1": {"q = (1/2, 0, 0)": [68, 75, 77, 84, 110, 115, 117, 119, 124, 125, 129, 133, 134, 134, 139, 139, 141, 147, 147, 151, 157, 157, 157, 158, 161, 164, 168, 174, 175, 175, 180, 185, 191, 198, 200, 203, 206, 211, 215, 221, 221, 224, 226, 226, 226, 232, 235, 240, 245, 246, 248, 250, 251, 253, 253, 259, 260, 267, 268, 276, 281, 284, 285, 290, 296, 296, 299, 301, 302, 310, 311, 312, 318, 322, 324, 324, 324, 330, 339, 343, 344, 344, 347, 350, 352, 360, 362, 368, 370, 370, 370, 375, 393, 400, 400, 404, 412, 414, 415, 424, 424, 434, 436, 446, 446, 447, 450, 451, 454, 462, 463, 469, 482, 489, 494, 494, 501, 509, 517, 529, 538, 583, 585, 590, 591, 600, 607, 621, 666, 669, 672, 682, 690, 693, 697, 734, 738, 741, 749, 755, 756, 759, 770, 772, 777, 780, 785, 785, 797, 800, 804, 816, 820, 820, 827, 856], "q = (0, 1/2, 0)": [69, 69, 78, 78, 112, 112, 114, 114, 120, 120, 126, 126, 140, 140, 145, 145, 145, 145, 147, 147, 153, 153, 162, 162, 165, 165, 172, 172, 178, 178, 187, 187, 191, 191, 199, 199, 202, 202, 210, 210, 214, 214, 223, 223, 233, 233, 238, 238, 248, 248, 254, 254, 259, 259, 261, 261, 266, 266, 281, 281, 286, 286, 288, 288, 293, 293, 301, 301, 305, 305, 313, 313, 319, 319, 322, 322, 327, 327, 334, 334, 343, 343, 351, 351, 354, 354, 364, 364, 371, 371, 376, 376, 392, 392, 401, 401, 408, 408, 422, 422, 434, 434, 441, 441, 443, 443, 456, 456, 467, 467, 473, 473, 485, 485, 499, 499, 506, 506, 514, 514, 544, 544, 582, 582, 597, 597, 606, 606, 675, 675, 677, 677, 694, 694, 728, 728, 736, 736, 752, 752, 763, 763, 768, 768, 777, 777, 785, 785, 793, 793, 820, 820, 821, 821, 833, 833], "q = (0, 0, 1/2)": [69, 69, 81, 81, 105, 105, 118, 118, 122, 122, 127, 127, 131, 131, 143, 143, 149, 149, 156, 156, 159, 159, 164, 164, 169, 169, 176, 176, 182, 182, 187, 187, 193, 193, 194, 194, 196, 196, 206, 206, 214, 214, 225, 225, 232, 232, 235, 235, 243, 243, 250, 250, 254, 254, 260, 260, 266, 266, 270, 270, 277, 277, 290, 290, 295, 295, 297, 297, 306, 306, 312, 312, 324, 324, 329, 329, 331, 331, 332, 332, 340, 340, 354, 354, 363, 363, 367, 367, 375, 375, 378, 378, 396, 396, 410, 410, 412, 412, 420, 420, 429, 429, 437, 437, 441, 441, 453, 453, 455, 455, 471, 471, 478, 478, 486, 486, 510, 510, 528, 528, 559, 559, 587, 587, 598, 598, 604, 604, 668, 668, 678, 678, 684, 684, 735, 735, 738, 738, 757, 757, 762, 762, 772, 772, 777, 777, 781, 781, 786, 786, 811, 811, 822, 822, 837, 837], "q = (1/2, 0, 1/2)": [73, 73, 82, 82, 110, 110, 114, 114, 126, 126, 130, 130, 134, 134, 138, 138, 145, 145, 151, 151, 153, 153, 161, 161, 169, 169, 171, 171, 175, 175, 182, 182, 191, 191, 203, 203, 208, 208, 215, 215, 222, 222, 224, 224, 229, 229, 231, 231, 243, 243, 247, 247, 258, 258, 261, 261, 270, 270, 273, 273, 277, 277, 290, 290, 293, 293, 297, 297, 307, 307, 312, 312, 322, 322, 332, 332, 334, 334, 336, 336, 337, 337, 349, 349, 358, 358, 362, 362, 369, 369, 375, 375, 393, 393, 404, 404, 416, 416, 421, 421, 431, 431, 435, 435, 444, 444, 452, 452, 466, 466, 468, 468, 490, 490, 496, 496, 504, 504, 520, 520, 548, 548, 584, 584, 602, 602, 607, 607, 666, 666, 676, 676, 695, 695, 720, 720, 736, 736, 754, 754, 765, 765, 772, 772, 778, 778, 782, 782, 797, 797, 816, 816, 820, 820, 830, 830], "q = (0, 1/2, 1/2)": [85, 85, 93, 93, 95, 95, 102, 102, 128, 128, 129, 129, 136, 136, 146, 146, 152, 152, 155, 155, 161, 161, 162, 162, 170, 170, 174, 174, 181, 181, 182, 182, 186, 186, 196, 196, 202, 202, 208, 208, 209, 209, 219, 219, 221, 221, 236, 236, 245, 245, 246, 246, 257, 257, 259, 259, 269, 269, 274, 274, 282, 282, 284, 284, 296, 296, 299, 299, 308, 308, 309, 309, 320, 320, 325, 325, 335, 335, 340, 340, 346, 346, 350, 350, 357, 357, 365, 365, 372, 372, 375, 375, 385, 385, 398, 398, 416, 416, 418, 418, 428, 428, 438, 438, 450, 450, 456, 456, 471, 471, 474, 474, 482, 482, 483, 483, 514, 514, 518, 518, 557, 557, 585, 585, 601, 601, 601, 601, 674, 674, 675, 675, 688, 688, 726, 726, 739, 739, 753, 753, 766, 766, 772, 772, 775, 775, 781, 781, 788, 788, 817, 817, 819, 819, 840, 840], "q = (1/2, 1/2, 0)": [88, 88, 100, 100, 107, 107, 109, 109, 120, 120, 125, 125, 127, 127, 132, 132, 140, 140, 148, 148, 160, 160, 164, 164, 167, 167, 171, 171, 172, 172, 185, 185, 193, 193, 198, 198, 202, 202, 214, 214, 226, 226, 230, 230, 233, 233, 237, 237, 243, 243, 246, 246, 253, 253, 261, 261, 272, 272, 274, 274, 281, 281, 291, 291, 294, 294, 298, 298, 303, 303, 312, 312, 316, 316, 324, 324, 329, 329, 331, 331, 347, 347, 353, 353, 355, 355, 366, 366, 369, 369, 377, 377, 387, 387, 393, 393, 411, 411, 418, 418, 427, 427, 442, 442, 450, 450, 455, 455, 465, 465, 476, 476, 489, 489, 496, 496, 498, 498, 525, 525, 549, 549, 592, 592, 596, 596, 608, 608, 675, 675, 680, 680, 688, 688, 716, 716, 738, 738, 752, 752, 762, 762, 766, 766, 776, 776, 783, 783, 797, 797, 816, 816, 822, 822, 842, 842], "q = (1/2, 1/2, 1/2)": [91, 91, 99, 99, 103, 103, 109, 109, 119, 119, 120, 120, 128, 128, 135, 135, 144, 144, 145, 145, 158, 158, 162, 162, 163, 163, 173, 173, 180, 180, 183, 183, 191, 191, 199, 199, 209, 209, 215, 215, 224, 224, 226, 226, 236, 236, 237, 237, 241, 241, 247, 247, 258, 258, 260, 260, 268, 268, 268, 268, 278, 278, 286, 286, 301, 301, 302, 302, 304, 304, 309, 309, 320, 320, 326, 326, 334, 334, 341, 341, 342, 342, 346, 346, 358, 358, 359, 359, 367, 367, 371, 371, 383, 383, 394, 394, 415, 415, 416, 416, 432, 432, 447, 447, 448, 448, 461, 461, 464, 464, 477, 477, 486, 486, 494, 494, 513, 513, 516, 516, 542, 542, 594, 594, 595, 595, 605, 605, 674, 674, 676, 676, 698, 698, 710, 710, 739, 739, 754, 754, 759, 759, 764, 764, 778, 778, 781, 781, 811, 811, 815, 815, 823, 823, 831, 831]}, "dispersion_cm-1": {"(ζ, 0, 0)": {"ζ = 0": [0, 0, 0, 104, 111, 115, 118, 120, 122, 123, 123, 131, 133, 137, 139, 143, 145, "…", 815, 821, 824, 825, 852], "ζ = 1/4*": [39, 40, 71, 102, 107, 109, 118, 119, 121, 122, 123, 130, 133, 134, 139, "…", 815, 820, 822, 826, 854], "ζ = 1/2": [68, 75, 77, 84, 110, 115, 117, 119, 124, 125, 129, 133, 134, 134, 139, 139, "…", 816, 820, 820, 827, 856]}, "(0, ζ, 0)": {"ζ = 0": [0, 0, 0, 104, 111, 115, 118, 120, 122, 123, 123, 131, 133, 137, 139, 143, 144, "…", 818, 818, 821, 825, 836], "ζ = 1/4*": [36, 41, 67, 95, 104, 113, 114, 116, 119, 123, 125, 128, 136, 139, 140, "…", 819, 821, 824, 824, 836], "ζ = 1/2": [69, 69, 78, 78, 112, 112, 114, 114, 121, 121, 126, 126, 140, 140, 145, 145, 145, 145, 147, 147, 153, 153, 162, 162, 165, 165, 172, 172, 178, 178, "…", 785, 785, 793, 793, 820, 820, 821, 821, 833, 833]}, "(0, 0, ζ)": {"ζ = 0": [0, 0, 0, 104, 111, 115, 118, 120, 122, 123, 124, 131, 133, 137, 139, 143, 144, "…", 814, 821, 824, 825, 840], "ζ = 1/4*": [37, 42, 66, 93, 108, 108, 116, 118, 120, 124, 127, 128, 128, 135, 144, "…", 813, 821, 824, 830, 840], "ζ = 1/2": [69, 69, 81, 81, 105, 105, 118, 118, 122, 122, 127, 127, 131, 131, 143, 143, 149, 149, 156, 156, 159, 159, 164, 164, 169, 169, 176, 176, 182, 182, "…", 781, 781, 786, 786, 811, 811, 822, 822, 837, 837]}}, "density_of_states": {"bin_width_cm-1": 50, "percent_of_modes": [0, 2, 9, 11, 10, 10, 10, 8, 7, 7, 3, 3, 2, 4, 3, 7, 4, 0]}, "mean_frequency_cm-1": 385, "mean_frequency_by_element_cm-1": {"Fe": 232, "Ge": 296, "O": 465}, "debye_temperature_of_the_mean_frequency_K": 738, "widest_gap_cm-1": 45, "branch_groups": [{"branches": 128, "range_cm-1": [0, 621], "kinetic_energy_percent": {"O": 56, "Fe": 28, "Ge": 16}}, {"branches": 28, "range_cm-1": [666, 856], "kinetic_energy_percent": {"O": 89, "Ge": 10}}], "zero_point_energy_meV_per_atom": 71.6, "vibrational_free_energy_meV_per_atom": {"50 K": 71, "100 K": 70, "200 K": 63, "298 K": 48, "600 K": -32, "1000 K": -192}, "vibrational_entropy_J_per_K_mol_atoms": {"50 K": 0.7, "100 K": 3.6, "200 K": 11.0, "298 K": 17.6, "600 K": 32.3, "1000 K": 44.3}, "isochoric_heat_capacity_J_per_K_mol_atoms": {"50 K": 2.0, "100 K": 7.0, "200 K": 14.5, "298 K": 18.5, "600 K": 22.9, "1000 K": 24.1}, "isochoric_specific_heat_at_298_K_J_per_g_K": 0.545, "mean_on_site_force_constant_N_per_m": {"Fe": 215, "Ge": 550, "O": 245}, "rms_displacement_along_one_axis_at_298_K_Å": {"Fe": 0.07, "Ge": 0.062, "O": 0.078}, "rms_displacement_along_one_axis_at_0_K_Å": {"Fe": 0.04, "Ge": 0.034, "O": 0.055}, "rms_displacement_by_axis_at_298_K_Å": {"Fe": {"a": 0.072, "b": 0.07, "c": 0.07}, "Ge": {"a": 0.062, "b": 0.061, "c": 0.063}, "O": {"a": 0.078, "b": 0.077, "c": 0.079}}}, "ground_state": {"method": "r²SCAN+U", "program": "dft", "energy_above_hull_meV_per_atom": 14, "magnetic_order": "ferrimagnetic"}, "notes_on_the_results": {"notes": ["The zone's boundary is listed only where a wave doubles the cell. The softest mode there has 44% of its kinetic energy on Fe, 32% on Ge and 24% on O, and moves the atoms mostly along b. Fe moves furthest."]}, "run_times": {"this_property": ["r²SCAN+U single point, 354 runs (spin-polarised): from 1.7 min (52 atoms, 48 k-points) to 17 min (104 atoms, 24 k-points) on 16 vCPUs, summing to 45 h.", "PBEsol+U single point, 3 runs (52 atoms, spin-polarised): from 31 s (16 k-points) to 64 s (72 k-points) on 16 vCPUs (Intel Xeon), summing to 2.4 min.", "PBEsol+U search for the lowest filling of the orbitals (52 atoms, 6 k-points, spin-polarised, light settings): 1.9 min on 16 vCPUs (Intel Xeon).", "PBEsol+U relaxation (52 atoms, 16 k-points, spin-polarised, 7 steps): 84 s on 16 vCPUs (Intel Xeon).", "PBEsol+U single point with band energies, 2 runs (52 atoms, 72 k-points, spin-polarised): 49 s (bands at 16 k-points) and 2.1 min (bands at 55 k-points) on 16 vCPUs.", "PBEsol+U DFPT permittivity and Born charges with their ground state (52 atoms, 48 k-points, 96-point k-mesh for the field's response in a reduced basis, spin-polarised): 40 min on 32 vCPUs (Intel Xeon).", "phonopy, phonon spectrum and thermal properties from given force constants (52 atoms): 16 s on 4 vCPUs (AMD EPYC).", "phonopy, phonon density of states from given force constants (52 atoms): 5 s on 4 vCPUs (AMD EPYC).", "phonopy, phonon dispersion from given force constants (52 atoms): 2 s on 4 vCPUs (AMD EPYC).", "Together these used 736 vCPU-hours."]}}